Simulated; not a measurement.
{"reaction": "ZnH(nPr) → ZnH + nPr", "what": "Loss of nPr from hydrido(propyl)zinc as a radical, in the gas", "ligands": {"nPr": "propyl"}, "about": "Each species is calculated as one uncharged molecule in vacuum, in its lowest form found, whatever its form in a real solid, liquid or vapour. Molecules are chosen to fill series, and some have never been made.", "series": ["Loss of nPr from MH(nPr) as a radical, in the gas", "Loss of X from ZnHX as a radical, in the gas", "Loss of nPr from Zn(nPr)Z as a radical, in the gas"], "method": {"program": "The DFT code, in Gaussian basis sets, with all electrons and scalar relativity (X2C).", "structures": "Shapes, conformers and spins were searched with the learned potential OrbMol-v2. The lowest few of each spin were then relaxed in PBE0-D3(BJ), which also gave the harmonic vibrations. That used x2c-TZVPPall on C and H, and the energies' basis on other atoms.", "energies": "Single points on those structures, each with a search for lower electronic states, in x2c-TZVPPall (quadruple zeta from K on) with added diffuse functions, and with no counterpoise correction. Open shells are unrestricted, and so is a singlet where that lowers it. Each species has the spin that is lowest in ωB97M-V, which is the main method. ωB97M(2) is a double hybrid.", "CCSD(T)": "On restricted Hartree–Fock orbitals, in x2c-TZVPPall, plus MP2's change on going to x2c-QZVPPall with added diffuse functions. Hf to Hg instead have cc-pwCVTZ-PP and cc-pwCVQZ-PP, with core potentials. The valence is correlated, with any shells just under it, and the rest is frozen. It isn't extrapolated to a complete basis.", "thermal_terms": "An ideal gas at 1 bar, of rigid rotors with PBE0-D3(BJ)'s unscaled harmonic vibrations. The entropy of modes under about 100 cm⁻¹ is damped by Grimme's formula. Only one conformer counts, so entropies and free energies of floppy molecules are rough. All the methods share these terms, and the spin–orbit shift.", "charges_and_bond_orders": "Intrinsic charges and spin populations come from the DFT code's own form of intrinsic atomic orbitals, and bond orders are Wiberg–Mayer indices in similar orbitals.", "spin_orbit_coupling": "Only degenerate radicals' first-order lowering is counted, from their PBE0 orbitals, or for a free atom from the DFT code's built-in PBE atom."}, "check_against_measurements": "Bonds like this one missed the check: ωB97M-V puts the first bonds of ZnEt2, CdMe2 and HgMe2 15 to 26% over their measured values, and CCSD(T) is high too. On 36 measured main-group bond enthalpies (nearly all to H, halogens or alkyls, and none of them to Ga or In), ωB97M-V is off by a mean of 10 kJ/mol (3.1%), and passes the marks that were set beforehand.", "check_of_the_search": "Of 139 random reactions that were searched again, with 2.5 times the effort and other random starts, 0 of 263 species and 2 of 32 saddles came out over 4 kJ/mol lower. The largest fall in a barrier was 41 kJ/mol (13%). The reaction enthalpies moved by a mean of 0.1 kJ/mol (0.04%). That leaves out 1 whose repeat hadn't ended.", "products_less_reactants": {"enthalpy_at_298_K_kJ_per_mol": {"ωB97M-V": 285.9, "PBE0-D3(BJ)": 271.5, "r²SCAN-D4": 262.5, "ωB97M(2)": 293.0, "CCSD(T)": 304.1}, "agreement": "The 5 values agree on its sign. They span 42 kJ/mol, or 15% of ωB97M-V's.", "its_parts_kJ_per_mol": {"ωB97M-V electronic energy": 299.8, "spin–orbit shift": 0.0, "PBE0-D3(BJ) zero-point energy": -19.4, "heating to 298 K": 5.5}, "PBE0-D3(BJ)_entropy_at_298_K_J_per_mol_K": 159, "ωB97M-V_Gibbs_energy_at_1_bar_kJ_per_mol": {"298 K": 239, "500 K": 206, "700 K": 174}, "D3(BJ)_dispersion's_part_of_PBE0's_value_kJ_per_mol": 6.6}, "the_broken_bond_in_PBE0-D3(BJ)": {"ligand": "nPr", "distances_Å": {"Zn–C": 1.942}, "bond_order": 0.51, "relaxed_force_constant_N_per_m": 217, "ligand's_intrinsic_charge_e": -0.56, "ligand's_Bader_charge_e": -0.39, "electronic_energy_to_part_the_unrelaxed_fragments_kJ_per_mol": 325, "their_relaxation_afterwards_kJ_per_mol": {"the rest": -2, "the ligand": -38}}, "ceilings_on_the_rate": {"method": "A rough ceiling, as no path was searched: the equilibrium constant, times the rate at which the two products would rejoin if every collision of hard spheres 5 Å across did so, and at most kT/h. A barrier to rejoining, a change of spin or the need to line up makes the real rate lower, perhaps by powers of ten. It's the forward rate alone, in the high-pressure limit, so a small molecule at a reactor's pressure can be far slower, and a surface far faster. The rates aren't checked against measurements, and an error of 10 kJ/mol changes one 8-fold at 300 °C. The methods share their entropies, whose error can be tenfold too, and isn't in the spread.", "200 °C": {"log10_of_the_rate_per_s": {"ωB97M-V": -13.4, "PBE0-D3(BJ)": -11.8, "r²SCAN-D4": -10.8, "ωB97M(2)": -14.1, "CCSD(T)": -15.4}, "spread_across_methods_in_powers_of_ten": 4.6, "in_ωB97M-V": {"set_by": "the products' parting", "ΔH_kJ_per_mol": 286, "log10_of_the_prefactor_of_exp(−ΔH/RT)_per_s": 18.3}}, "300 °C": {"log10_of_the_rate_per_s": {"ωB97M-V": -7.9, "PBE0-D3(BJ)": -6.6, "r²SCAN-D4": -5.7, "ωB97M(2)": -8.5, "CCSD(T)": -9.5}, "spread_across_methods_in_powers_of_ten": 3.8, "in_ωB97M-V": {"set_by": "the products' parting", "ΔH_kJ_per_mol": 286, "log10_of_the_prefactor_of_exp(−ΔH/RT)_per_s": 18.2}}, "400 °C": {"log10_of_the_rate_per_s": {"ωB97M-V": -4.0, "PBE0-D3(BJ)": -2.9, "r²SCAN-D4": -2.2, "ωB97M(2)": -4.6, "CCSD(T)": -5.4}, "spread_across_methods_in_powers_of_ten": 3.2, "in_ωB97M-V": {"set_by": "the products' parting", "ΔH_kJ_per_mol": 286, "log10_of_the_prefactor_of_exp(−ΔH/RT)_per_s": 18.2}}}, "species": [{"species": "ZnH(nPr)", "name": "hydrido(propyl)zinc", "formula": "C3H8Zn", "spin": "singlet", "starts_relaxed": {"by the learned potential": 32, "by DFT, until clearly higher": 2}, "in_PBE0-D3(BJ)": {"bonds_to_the_centre": [{"ligand": "H", "count": 1, "distances_Å": {"Zn–H": 1.53}, "bond_order": 0.54, "relaxed_force_constant_N_per_m": 216, "ligand's_intrinsic_charge_e": -0.52}, {"ligand": "nPr", "count": 1, "distances_Å": {"Zn–C": 1.942}, "bond_order": 0.51, "relaxed_force_constant_N_per_m": 217, "ligand's_intrinsic_charge_e": -0.56}], "angles_degrees": {"C–Zn–H": [179]}, "centre's_charge_e": {"intrinsic": 1.08, "Bader": 0.76}, "dipole_moment_D": 0.75, "highest_filled_level_eV": -7.07, "orbital_gap_eV": 6.59, "zero_point_energy_kJ_per_mol": 260.4, "entropy_at_298_K_J_per_mol_K": 332, "strongest_harmonic_infrared_bands_[cm⁻¹,km/mol]": [[472, 46], [685, 50], [1923, 263], [3025, 58], [3094, 60]], "atoms_Å": "Zn 0.000 0.000 0.000; H 0.110 0.055 -1.525; C 2.311 0.346 2.361; C 1.102 -0.521 2.671; C -0.160 -0.074 1.934; H 3.189 0.042 2.934; H 2.109 1.395 2.591; H 2.578 0.291 1.300; H 0.927 -0.508 3.753; H 1.332 -1.562 2.422; H -1.001 -0.729 2.185; H -0.450 0.926 2.279"}}, {"species": "ZnH", "name": "zinc monohydride", "formula": "HZn", "spin": "doublet", "⟨S²⟩_in_ωB97M-V": 0.756, "starts_relaxed": {"by the learned potential": 8, "by DFT, until clearly higher": 1}, "in_PBE0-D3(BJ)": {"bonds_to_the_centre": [{"ligand": "H", "count": 1, "distances_Å": {"Zn–H": 1.599}, "bond_order": 0.59, "relaxed_force_constant_N_per_m": 145, "ligand's_intrinsic_charge_e": -0.54}], "centre's_charge_e": {"intrinsic": 0.54, "Bader": 0.32}, "centre's_intrinsic_spin_population": 0.54, "dipole_moment_D": 0.49, "highest_filled_level_eV": -5.47, "orbital_gap_eV": 3.16, "zero_point_energy_kJ_per_mol": 9.4, "entropy_at_298_K_J_per_mol_K": 204, "strongest_harmonic_infrared_bands_[cm⁻¹,km/mol]": [[1575, 178]], "atoms_Å": "Zn 0.000 0.000 0.000; H -1.233 0.413 0.929"}}, {"species": "nPr", "name": "propyl radical", "formula": "C3H7", "smiles": "[CH2]CC", "spin": "doublet", "⟨S²⟩_in_ωB97M-V": 0.753}], "run_times": ["search over shapes, conformers and spins, with the learned potential OrbMol-v2, 3 runs (2 to 12 atoms): 16 to 49 s each on 4 vCPUs (AMD EPYC).", "PBE0-D3(BJ) relaxations and vibrations, in the DFT code, 3 runs (2 to 12 atoms): 15 to 122 s each on 4 vCPUs (AMD EPYC).", "single points in four functionals, with PBE0's charges and bond orders, in the DFT code, 3 runs (2 to 12 atoms): 15 to 110 s each on 4 vCPUs (AMD EPYC).", "CCSD(T) in a triple-zeta basis, and MP2 in a quadruple-zeta one, in the DFT code (12 atoms): 52 s on 16 vCPUs (AMD EPYC).", "CCSD(T) in a triple-zeta basis, and MP2 in a quadruple-zeta one, in the DFT code (2 atoms): 11 s on 4 vCPUs (AMD EPYC).", "CCSD(T) in a triple-zeta basis, and MP2 in a quadruple-zeta one, in the DFT code (10 atoms): 22 s on 8 vCPUs (AMD EPYC).", "PBE0-D3(BJ) single points of the two unrelaxed fragments, in the DFT code (2 atoms): 6 s on 4 vCPUs (AMD EPYC)."]}